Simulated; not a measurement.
{"material": "amorphous Si₆₁Y₃₉ oxide", "family": "silicate glasses and oxynitrides", "design": {"base": "Si", "second": "Y", "second_percent": 39, "third": null, "third_percent": 0, "fourth": null, "fourth_percent": 0, "nitrogen": 0}, "nominal_atomic_percent": {"O": 64.35, "Si": 21.75, "Y": 13.9}, "method": "One cell of this glass, which learned potentials quenched from the melt and DFT then relaxed. One cell's values scatter about the glass's. Springs kept the hot anions from pairing. So fast a quench leaves more disorder than a real glass has, and the composition may really crystallise or unmix. VASP then calculated the cells in r²SCAN+rVV10 at one k-point, without spin. A cell counts as relaxed if no force is over 0.15 eV/Å. A learned potential proposes how the ions follow a strain or a field, and directions in which it slides are pinned. That can leave one cell's modulus a fifth too high. The moduli are Voigt's averages, an upper bound. Neighbours are counted within 1.32 times the cation's usual distance to its three nearest anions, and their means are over the cations. The mean bond length averages each kind of bond's median. The formation energy is from the elements' crystals and molecules, whose runs had their own cutoff and k-meshes, with no correction. The electrons' responses are plain r²SCAN's. The spectrum is of independent electrons on a finer mesh, with the empty bands raised by HSE06's shift. Tauc's line is fitted where α is 30,000 to 200,000 per cm, and no gap is given where it ends well below the cells' lowest transitions. The index is at 633 nm, from ε∞ in a finite field, with that spectrum's dispersion.", "check_against_measurements": {"summary": "Against measurements on dense films and bulk glasses of oxides and oxynitrides, this method's mean error, and its root-mean-square error in a change, were: density 1% low and 5% (45 cases); Young's modulus 18% low and 21% (29 cases); index 1% high and 3% (34 cases); dielectric constant κ 3% low and 37% (76 cases); Tauc gap 13% low and 23% (31 cases, and 1 with no value). Over amorphous materials of all sorts, they were 1% high and 2% for 50 bond lengths, and 1% high and 13% for 53 coordination numbers. No formation energy or thermal conductivity was compared.", "properties": {"density": {"bar": "met", "least_change_taken_as_resolved": "12%"}, "Young's modulus": {"bar": "missed, with an error in a change of 21% (23% among films), against a bar of 11% and 64% for predicting no change", "least_change_taken_as_resolved": "26%"}, "refractive index": {"bar": "missed, with an error in a change of 4.1% among films, against a bar of 3.5% and 19% for predicting no change", "least_change_taken_as_resolved": "7%"}, "dielectric constant κ": {"bar": "missed, with an error in a change of 37% (45% among films), against a bar of 15% and 90% for predicting no change", "least_change_taken_as_resolved": "57%"}, "Tauc gap": {"bar": "missed, with an error in a change of 23%, against a bar of 9% and 39% for predicting no change", "least_change_taken_as_resolved": "26%"}, "mean bond length": {"bar": "missed, with an error in a change of 2.7% among films, against a bar of 2% and 22% for predicting no change", "least_change_taken_as_resolved": "4%"}, "mean coordination number": {"bar": "missed, with an error in a change of 13% (15% among films), against a bar of 10% and 69% for predicting no change", "least_change_taken_as_resolved": "17%"}}}, "atoms_in_the_cell": {"O": 65, "Si": 22, "Y": 14}, "density_g_per_cm3": 3.408, "youngs_modulus_gpa": 77.958, "mean_coordination": 4.972, "mean_bond_length_angstrom": 1.98, "formation_energy_ev_per_atom": -3.308, "static_dielectric_constant": 8.448, "refractive_index": 1.668, "tauc_gap_ev": 6.461, "bulk_modulus_gpa": 64.31, "shear_modulus_gpa": 30.031, "electronic_dielectric_constant": 2.736, "hse06_gap_between_levels_at_gamma_ev": 6.03, "failures": [], "structure_from_the_learned_potential": {"cubic_cell_side_angstrom": 11.255, "positions_angstrom": {"O": [[2.619, 3.77, 0.692], [2.981, 2.934, 9.256], [9.689, 0.663, 4.95], [4.931, 8.555, 4.782], [1.203, 7.365, 6.104], [4.433, 3.88, 3.92], [4.263, 5.649, 5.75], [10.811, 2.926, 3.657], [5.861, 0.085, 0.306], [7.999, 0.97, 7.224], [0.901, 4.408, 10.201], [7.559, 9.288, 11.095], [8.479, 0.834, 2.805], [6.1, 10.585, 3.426], [0.659, 1.508, 5.683], [3.677, 1.68, 5.304], [7.988, 7.677, 4.385], [10.486, 8.922, 6.808], [6.766, 10.957, 9.165], [2.167, 2.293, 2.545], [3.214, 0.388, 7.711], [7.419, 9.745, 6.866], [8.952, 5.477, 5.427], [3.397, 8.933, 7.955], [10.354, 2.143, 0.687], [3.47, 10.489, 9.993], [3.455, 10.453, 3.39], [2.345, 5.894, 7.889], [7.841, 6.714, 9.132], [0.92, 9.981, 5.286], [6.503, 5.509, 4.365], [9.087, 9.797, 3.565], [4.414, 1.622, 2.741], [6.257, 1.952, 4.469], [5.135, 3.22, 1.126], [5.2, 7.133, 0.264], [6.301, 4.736, 7.901], [3.424, 1.364, 0.396], [9.122, 4.568, 7.891], [0.376, 7.556, 1.571], [6.996, 5.041, 0.024], [9.685, 3.003, 6.047], [5.285, 7.059, 8.43], [8.979, 2.959, 9.889], [11.104, 6.617, 8.379], [10.681, 7.898, 4.29], [9.413, 10.461, 8.591], [1.097, 10.281, 8.516], [1.775, 9.755, 1.121], [9.809, 7.191, 10.863], [1.344, 8.09, 10.343], [6.127, 2.793, 9.992], [10.405, 5.203, 1.089], [11.218, 0.112, 2.834], [8.417, 0.545, 11.033], [4.445, 6.245, 2.904], [3.625, 5.182, 9.965], [5.056, 2.195, 7.5], [2.864, 7.314, 0.967], [9.128, 7.432, 2.11], [0.156, 4.956, 6.463], [4.771, 8.758, 2.142], [5.269, 11.023, 6.238], [7.658, 2.722, 0.874], [7.0, 6.908, 6.597]], "Si": [[4.365, 7.247, 1.633], [9.83, 4.578, 6.456], [4.722, 2.332, 4.185], [7.939, 10.779, 7.998], [2.721, 10.263, 8.56], [1.533, 8.257, 0.7], [4.819, 9.596, 3.594], [6.698, 6.291, 8.108], [4.861, 5.423, 4.292], [7.605, 6.338, 5.191], [8.945, 2.075, 11.252], [6.401, 3.592, 0.144], [7.181, 10.774, 10.766], [3.488, 2.552, 1.515], [9.271, 8.192, 3.572], [0.93, 6.208, 7.217], [0.227, 8.532, 5.575], [2.474, 4.076, 10.315], [4.345, 0.993, 6.666], [10.298, 6.795, 1.122], [10.583, 2.151, 5.0], [9.741, 0.032, 3.339]], "Y": [[0.389, 3.395, 1.717], [7.532, 2.932, 8.223], [7.296, 0.08, 5.156], [10.142, 5.056, 9.836], [1.78, 0.481, 3.924], [10.707, 8.606, 9.125], [7.392, 7.16, 11.211], [5.343, 8.737, 6.808], [4.073, 4.522, 7.701], [3.688, 10.575, 1.0], [11.026, 11.064, 6.923], [6.551, 1.235, 2.14], [3.435, 7.257, 9.683], [4.431, 1.365, 9.687]]}}, "structure_relaxed_by_dft": {"cubic_cell_side_angstrom": 11.225, "positions_angstrom": {"O": [[2.574, 3.756, 0.669], [2.943, 2.908, 9.215], [9.711, 0.638, 4.943], [4.942, 8.51, 4.77], [1.194, 7.354, 6.096], [4.453, 3.869, 3.933], [4.269, 5.641, 5.762], [10.814, 2.902, 3.646], [5.794, 0.066, 0.297], [8.012, 0.965, 7.175], [0.859, 4.4, 10.141], [7.507, 9.253, 10.997], [8.476, 0.894, 2.84], [6.108, 10.54, 3.398], [0.665, 1.546, 5.729], [3.674, 1.669, 5.293], [7.972, 7.714, 4.391], [10.448, 8.93, 6.787], [6.739, 10.991, 9.124], [2.19, 2.326, 2.57], [3.216, 0.358, 7.686], [7.417, 9.704, 6.858], [8.938, 5.492, 5.377], [3.387, 8.875, 7.94], [10.321, 2.118, 0.69], [3.454, 10.437, 9.977], [3.456, 10.437, 3.417], [2.336, 5.839, 7.856], [7.916, 6.647, 9.094], [0.952, 9.988, 5.309], [6.494, 5.531, 4.322], [9.066, 9.801, 3.488], [4.43, 1.619, 2.719], [6.258, 1.925, 4.47], [5.092, 3.267, 1.125], [5.199, 7.093, 0.282], [6.261, 4.731, 7.907], [3.405, 1.373, 0.39], [9.074, 4.54, 7.841], [0.388, 7.47, 1.572], [6.987, 5.029, 11.196], [9.608, 3.0, 5.985], [5.367, 7.117, 8.497], [8.936, 2.909, 9.844], [11.053, 6.586, 8.334], [10.669, 7.923, 4.271], [9.385, 10.449, 8.605], [1.091, 10.239, 8.507], [1.735, 9.712, 1.137], [9.789, 7.18, 10.844], [1.332, 8.048, 10.306], [6.091, 2.767, 9.972], [10.316, 5.153, 1.08], [0.002, 0.132, 2.814], [8.34, 0.537, 11.095], [4.394, 6.225, 2.912], [3.608, 5.158, 9.931], [5.062, 2.174, 7.478], [2.864, 7.294, 0.945], [9.101, 7.405, 2.116], [0.147, 4.929, 6.416], [4.737, 8.739, 2.135], [5.273, 10.975, 6.206], [7.623, 2.739, 0.881], [6.984, 6.882, 6.584]], "Si": [[4.35, 7.221, 1.639], [9.786, 4.567, 6.407], [4.727, 2.317, 4.172], [7.927, 10.759, 7.973], [2.711, 10.209, 8.54], [1.513, 8.215, 0.693], [4.817, 9.564, 3.593], [6.717, 6.274, 8.104], [4.851, 5.42, 4.293], [7.589, 6.356, 5.165], [8.904, 2.069, 0.011], [6.364, 3.593, 0.138], [7.121, 10.75, 10.725], [3.484, 2.567, 1.507], [9.254, 8.2, 3.555], [0.923, 6.175, 7.187], [0.239, 8.542, 5.569], [2.432, 4.064, 10.262], [4.349, 0.97, 6.645], [10.256, 6.748, 1.128], [10.563, 2.148, 4.998], [9.745, 0.061, 3.313]], "Y": [[0.388, 3.387, 1.707], [7.485, 2.907, 8.181], [7.313, 0.06, 5.124], [10.054, 5.047, 9.786], [1.786, 0.499, 3.959], [10.662, 8.57, 9.095], [7.37, 7.141, 11.152], [5.338, 8.71, 6.804], [4.044, 4.468, 7.671], [3.637, 10.555, 1.013], [10.998, 11.076, 6.956], [6.554, 1.205, 2.116], [3.461, 7.242, 9.683], [4.409, 1.341, 9.666]]}}, "run_times": ["melt and quench on the learned potential PET-MAD-S 1.6 (with VASP's single points, to correct its pressure), 6 runs (101 atoms): 5,417 to 7,917 s each on 4 vCPUs (AMD EPYC).", "r²SCAN+rVV10 relaxation in VASP, 6 runs (101 atoms): 277 to 761 s each on 16 vCPUs (AMD EPYC, Intel Xeon).", "r²SCAN response to a field in VASP, 4 runs (101 atoms): 785 to 1,886 s each on 16 vCPUs (AMD EPYC, Intel Xeon).", "r²SCAN+rVV10 force constants in VASP, 4 runs (101 atoms): 428 to 834 s each on 16 vCPUs (AMD EPYC, Intel Xeon).", "r²SCAN+rVV10 elastic constants in VASP, 6 runs (101 atoms): 620 to 1,858 s each on 16 vCPUs (AMD EPYC, Intel Xeon).", "HSE06 levels in VASP, 4 runs (101 atoms): 179 to 309 s each on 16 vCPUs (AMD EPYC, Intel Xeon).", "r²SCAN optical spectrum in VASP, 4 runs (101 atoms): 516 to 831 s each on 16 vCPUs (AMD EPYC, Intel Xeon)."]}